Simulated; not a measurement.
{"material": "P-3m1 PtSe₂(0001) on 4H SiC(0001)A", "family": "metals on semiconductors and insulators", "design": {"substrate": "SiC 4H", "film": "PtSe2", "fit": 1}, "method": "One abrupt interface between two stoichiometric slabs in vacuum, at 0 K, with the film strained to the substrate. Indices are on the axes of each space group's standard setting. Each crystal was relaxed beforehand in r²SCAN+rVV10 in VASP. The learned potential PET-MAD ranked its faces and endings, and with D3 chose the arrangement, and but for magnetic metals and some other magnets set the film's thinning and inner displacements and each slab's far face, which DFT holds as they are. r²SCAN+rVV10 in our DFT code (PAW, 480 eV, dipole correction) relaxed up to 6 Å on each side of the interface, and the same atoms of each slab alone, for up to three pairs of endings. The values are those of the pair whose joined cell has the lowest energy in that DFT, once their unlike far faces are allowed for. The joined cells have the same atoms, and what one far face costs more than another is taken from single points of the same method, on slabs as wide as one repeat of the ending, which have those far faces, as the potential relaxed them, under the same top. Band edges are those of the unstrained bulk crystals in HSE06, plus any spin–orbit shift, lined up by the atoms' potentials in each slab's middle, and followed to the interface along any field there.", "check_against_measurements": {"summary": "The barriers were compared with published measurements on 249 pairs, whatever face was measured and with a pair's two barriers related by its measured gap, and were 0.45 eV off for electrons and 0.53 for holes (root mean square), with the largest misses on wide gaps. Their differences between two substrates under one metal beat predicting none, though for electrons only narrowly without the gaps of over 5 eV, but those between two metals on one substrate didn't: they were 0.44 eV off against 0.38, though 70% of those measured at 0.2 eV or more had the right sign. The works were compared with those of 62 pairs, mostly from liquid drops on ceramics or glass and then raised by 28% (the median by which the solid metals' calculated surface energies exceed their liquids' measured surface tensions), and were 0.76 J/m² too high on average, most of all on nitrides, SiC and diamond, and their differences were worse than predicting none (1.04 against 0.54 J/m²). The dipole is unchecked. Where two metals' barriers were calculated to differ by 0.65 eV or more, the measured difference was typically a third of that, so a ranking of metals is the calculation's, and may not hold in real contacts. The 25 electron barriers that were calculated at 0.6 eV or less, with 1.5 eV or more for holes, were 0.5 eV too low on average. About a fifth of the library was added after this comparison: most of its magnets, ordered alloys and semimetals, every crystal of over 24 atoms, and those with Pr, Nd or a noble gas. Eleven electron barriers with those metals, seven of them Cr's, were then 0.77 eV off, or 0.43 without Cr on BN, which was 2.2 eV too low. Three more were stopped unfinished.", "properties": {"electron barrier": {"bar": "missed, with an error in a change of substrate of 0.63 eV, against a bar of 0.40 and 1.31 for predicting no change", "least_change_taken_as_resolved": "0.65 eV"}, "hole barrier": {"bar": "missed, with an error in a change of substrate of 0.80 eV, against a bar of 0.40 and 1.71 for predicting no change", "least_change_taken_as_resolved": "0.8 eV"}}, "failed": {"a barrier's change between two metals on one substrate": "an error of 0.44 eV, against a bar of 0.40 and 0.38 for predicting no change", "work of separation": "an error in a change of 1.04 J/m², against a bar of 0.45 and 0.54 for predicting no change"}}, "known_limit": "Against measurements of liquid metals on crystals with a gap, this method's works of separation did worse than predicting no change. They are those of ideal, clean faces, and can be many times the measured ones, above all on diamond, SiC and nitrides.", "warnings": ["Nothing tests how far the two crystals would react in time, or whether this interface could be grown. Other faces, endings or oxygen contents can give very different values."], "caution": "Some of these results are doubtful; see the notes after them.", "substrate": {"formula": "SiC", "space_group": "P6_3mc (4H)", "lattice_lengths_A": [3.074, 3.074, 10.063], "face": "(0001)A", "cells_in_the_ending": 4, "outer_planes_before_relaxing": "C, Si₄ at 1.9 Å, C₄ at 2.5 Å", "on_the_relaxed_bare_face": "each element's outermost atom lies at a depth of 0.0 Å for C and 1.1 Å for Si", "hse06_gap_eV": 3.14, "r2scan_rvv10_gap_without_spin_orbit_coupling_eV": 2.57, "spin_orbit_coupling_included": false, "bare_ionisation_energy_eV": 7.45, "bare_electron_affinity_eV": 4.31}, "film": {"formula": "PtSe2", "space_group": "P-3m1", "lattice_lengths_A": [3.73, 3.73, 5.346], "face": "(0001)", "cells_in_the_ending": 1, "outer_planes_before_relaxing": "Se, Pt at 1.3 Å, Se at 2.6 Å", "on_the_relaxed_bare_face": "each element's outermost atom lies at a depth of 0.0 Å for Se and 1.4 Å for Pt", "note": "The lattice lengths are the unstrained crystal's, and the bare levels the strained film's.", "bare_work_function_eV": 5.0}, "fit": "3 cells of PtSe₂(0001) on 4 of SiC(0001)A, with [01-10] along [11-20], in 32.7 Å² and 107 atoms; the film is strained by −4.9% and −4.9% in the plane and +7.5% along its normal", "values": {"electron_barrier_eV": 1.76, "hole_barrier_eV": 1.38, "work_of_separation_J_per_m2": 1.12, "shortest_distance_across_A": 1.9, "interface_dipole_eV": -1.07}, "standard_errors": {"electron_barrier_eV": 0.34, "hole_barrier_eV": 0.34, "interface_dipole_eV": 0.34}, "definitions": {"electron_barrier_eV": "The substrate's conduction edge less the Fermi level.", "hole_barrier_eV": "The Fermi level less the substrate's valence edge.", "work_of_separation_J_per_m2": "The energy to part the interface into two relaxed slabs, with the film still strained.", "shortest_distance_across_A": "The shortest distance between an atom of the substrate and one of the film.", "interface_dipole_eV": "How far joining raises the film's levels against the substrate's, from where a common vacuum level puts them.", "standard_errors": "Rough allowances for tied endings, a field in a slab, charge in r²SCAN's bands or a semimetal's gap on the k-mesh. They aren't statistical, and leave out the method's own error."}, "search": ["the learned potential PET-MAD, with D3's dispersion, relaxed 30 placings of 3 pairs of endings, and has a work of separation of 1.19 J/m² for this one", "SiC(0001)A is made neutral by a partly filled outer plane, and ends, before relaxing and in 4 cells of its face, in C, Si₄ at 1.9 Å, C₄ at 2.5 Å", "PtSe₂ ends, before relaxing and in one cell of its face, in Se, Pt at 1.3 Å, Se at 2.6 Å"], "other_endings": ["in the same DFT with SiC ending in another arrangement of the same planes, which ranks 0.22 J/m² behind: electron barrier 0.74 eV, hole barrier 2.40 eV, dipole −0.23 eV and work of separation 0.96 J/m², with a bare ionisation energy of 7.63 eV for SiC and Se–C nearest across (its joined cell's furthest atom, of C, moved 1.55 Å; less sure, for a field in a slab, states deep in a bare slab's gap, a rearranged joined cell and a rearranged bare slab)", "in the same DFT with SiC ending in Si₃, C₄ at 0.6 Å, Si₄ at 2.5 Å, which ranks 0.71 J/m² behind: electron barrier 1.53 eV, hole barrier 1.61 eV, dipole +1.42 eV and work of separation 1.11 J/m², with a bare ionisation energy of 5.19 eV for SiC and Se–Si nearest across (its joined cell's furthest atom, of Se, moved 0.13 Å; less sure, for a field in a slab and states deep in a bare slab's gap)"], "bonding": "shortest distance across 1.90 Å (Se–C, the film's atom first); contacts within 1.17 times their covalent radii and 0.7 Å of both atoms' shortest: Se–C 3.1 per nm² at 1.90 Å, Se–Si 3.1 per nm² at 2.31 Å", "structure": {"cell_A": [[6.148, 0.0, 0.0], [-3.074, 5.324, 0.0], [0.0, 0.0, 53.76]], "symbols": "C C C Si Si Si Si C C C C Si Si Si Si C C C C Si Si Si Si C C C C Si Si Si Si C C C C Si Si Si Si C C C C Si Si Si Si C C C C Si Si Si Si C C C C Si Si Si Si C C C C Si Si Si Si C C C C Si Si Si Si C Se Pt Se Se Pt Se Se Pt Se Se Pt Se Se Pt Se Se Pt Se Se Pt Se Se Pt Se Se Pt Se", "substrate_atoms": 80, "positions_from_the_learned_potential_A": [[3.04, 3.54, 6.72], [1.53, 0.92, 6.72], [0.01, 3.54, 6.73], [-2.9, 5.22, 7.23], [-1.55, 2.84, 7.22], [-0.17, 5.23, 7.23], [1.53, 2.66, 7.15], [6.13, 0.01, 9.13], [4.61, 2.64, 9.13], [3.09, 0.01, 9.13], [1.54, 2.66, 9.14], [1.54, 4.42, 9.74], [3.06, 1.78, 9.74], [-1.54, 4.44, 9.74], [0.01, 1.78, 9.74], [1.54, 4.44, 11.64], [3.07, 1.77, 11.64], [-1.54, 4.44, 11.64], [-0.0, 1.77, 11.64], [0.0, 0.0, 12.26], [-1.54, 2.66, 12.26], [3.07, -0.0, 12.26], [1.54, 2.66, 12.26], [0.0, 0.0, 14.15], [-1.54, 2.66, 14.15], [3.07, -0.0, 14.15], [1.54, 2.66, 14.15], [4.61, 0.89, 14.78], [3.07, 3.55, 14.78], [1.54, 0.89, 14.78], [-0.0, 3.55, 14.78], [4.61, 0.89, 16.67], [3.07, 3.55, 16.67], [1.54, 0.89, 16.67], [-0.0, 3.55, 16.67], [0.0, 0.0, 17.29], [-1.54, 2.66, 17.29], [3.07, -0.0, 17.29], [1.54, 2.66, 17.29], [0.0, 0.0, 19.18], [-1.54, 2.66, 19.18], [3.07, -0.0, 19.18], [1.54, 2.66, 19.18], [1.54, 4.44, 19.81], [3.07, 1.77, 19.81], [-1.54, 4.44, 19.81], [-0.0, 1.77, 19.81], [1.54, 4.44, 21.7], [3.07, 1.77, 21.7], [-1.54, 4.44, 21.7], [-0.0, 1.77, 21.7], [0.0, 0.0, 22.32], [-1.54, 2.66, 22.32], [3.07, -0.0, 22.32], [1.54, 2.66, 22.32], [0.0, 0.0, 24.21], [-1.54, 2.66, 24.21], [3.07, -0.0, 24.21], [1.54, 2.66, 24.21], [4.61, 0.89, 24.84], [3.07, 3.55, 24.84], [1.54, 0.89, 24.84], [-0.0, 3.55, 24.84], [4.61, 0.91, 26.74], [3.09, 3.54, 26.74], [1.54, 0.89, 26.72], [-0.01, 3.54, 26.74], [6.15, 0.0, 27.32], [-1.54, 2.66, 27.44], [0.0, 5.32, 27.31], [1.54, 2.66, 27.32], [3.05, 5.31, 29.17], [4.61, 2.66, 29.6], [0.02, 5.31, 29.17], [1.54, 2.69, 29.17], [1.54, 4.43, 29.79], [2.93, 1.69, 29.93], [-1.54, 4.61, 29.93], [0.15, 1.69, 29.94], [1.55, 0.88, 31.14], [1.61, 0.86, 47.04], [3.66, 0.86, 45.62], [-0.44, 4.41, 44.21], [1.6, 0.86, 41.34], [3.65, 0.86, 39.92], [-0.44, 4.41, 38.5], [3.65, 0.8, 35.64], [5.64, 0.84, 34.23], [1.58, 4.42, 32.17], [-1.46, 2.64, 47.04], [0.59, 2.64, 45.62], [-0.44, 0.86, 44.21], [-1.47, 2.64, 41.34], [0.58, 2.64, 39.92], [-0.44, 0.86, 38.5], [0.59, 2.67, 35.63], [2.63, 2.69, 34.23], [1.58, 0.87, 33.0], [1.61, 4.41, 47.04], [-2.49, 4.41, 45.62], [2.63, 2.64, 44.21], [1.6, 4.41, 41.34], [-2.49, 4.41, 39.92], [2.63, 2.64, 38.5], [-2.52, 4.42, 35.63], [-0.42, 4.37, 34.19], [-1.49, 2.62, 32.85]], "relaxed_positions_A": [[3.04, 3.54, 6.72], [1.53, 0.92, 6.72], [0.01, 3.54, 6.73], [-2.9, 5.22, 7.23], [-1.55, 2.84, 7.22], [-0.17, 5.23, 7.23], [1.53, 2.66, 7.15], [6.13, 0.01, 9.13], [4.61, 2.64, 9.13], [3.09, 0.01, 9.13], [1.54, 2.66, 9.14], [1.54, 4.42, 9.74], [3.06, 1.78, 9.74], [-1.54, 4.44, 9.74], [0.01, 1.78, 9.74], [1.54, 4.44, 11.64], [3.07, 1.77, 11.64], [-1.54, 4.44, 11.64], [0.0, 1.77, 11.64], [0.0, 0.0, 12.26], [-1.54, 2.66, 12.26], [3.07, 0.0, 12.26], [1.54, 2.66, 12.26], [0.0, 0.0, 14.15], [-1.54, 2.66, 14.15], [3.07, 0.0, 14.15], [1.54, 2.66, 14.15], [4.61, 0.89, 14.78], [3.07, 3.55, 14.78], [1.54, 0.89, 14.78], [0.0, 3.55, 14.78], [4.61, 0.89, 16.67], [3.07, 3.55, 16.67], [1.54, 0.89, 16.67], [0.0, 3.55, 16.67], [0.0, 0.0, 17.29], [-1.54, 2.66, 17.29], [3.07, 0.0, 17.29], [1.54, 2.66, 17.29], [0.0, 0.0, 19.18], [-1.54, 2.66, 19.18], [3.07, 0.0, 19.18], [1.54, 2.66, 19.18], [1.54, 4.44, 19.81], [3.07, 1.77, 19.81], [-1.54, 4.44, 19.81], [0.0, 1.77, 19.81], [1.54, 4.44, 21.7], [3.07, 1.77, 21.7], [-1.54, 4.44, 21.7], [0.0, 1.77, 21.7], [0.0, 0.0, 22.32], [-1.54, 2.66, 22.32], [3.07, 0.0, 22.32], [1.54, 2.66, 22.32], [0.0, 0.0, 24.21], [-1.54, 2.66, 24.21], [3.07, 0.0, 24.21], [1.54, 2.66, 24.21], [4.61, 0.89, 24.84], [3.07, 3.55, 24.84], [1.54, 0.89, 24.84], [0.0, 3.55, 24.84], [4.6, 0.91, 26.74], [3.08, 3.55, 26.74], [1.52, 0.89, 26.72], [-0.02, 3.55, 26.74], [6.13, 0.0, 27.34], [-1.55, 2.67, 27.44], [-0.01, 5.33, 27.32], [1.52, 2.67, 27.33], [3.02, 5.32, 29.19], [4.59, 2.67, 29.6], [-0.0, 5.32, 29.17], [1.51, 2.69, 29.17], [1.5, 4.44, 29.8], [2.92, 1.71, 29.94], [-1.56, 4.61, 29.95], [0.12, 1.7, 29.96], [1.55, 0.91, 31.17], [1.71, 0.8, 47.44], [3.76, 0.8, 46.01], [-0.34, 4.35, 44.61], [1.7, 0.8, 41.73], [3.75, 0.8, 40.31], [-0.35, 4.35, 38.89], [3.91, 0.47, 35.77], [5.88, 0.76, 34.39], [1.66, 4.4, 32.1], [-1.37, 2.58, 47.44], [0.68, 2.58, 46.01], [-0.34, 0.8, 44.61], [-1.37, 2.58, 41.73], [0.68, 2.58, 40.31], [-0.35, 0.8, 38.89], [0.87, 2.9, 35.74], [2.84, 2.65, 34.35], [1.72, 0.89, 33.06], [1.71, 4.35, 47.44], [-2.39, 4.35, 46.01], [2.73, 2.58, 44.61], [1.7, 4.35, 41.73], [-2.4, 4.35, 40.31], [2.73, 2.58, 38.89], [-2.19, 4.34, 35.66], [-0.25, 4.33, 34.1], [-1.33, 2.45, 32.94]], "largest_force_eV_per_A": 0.053}, "notes_on_the_results": {"warnings": ["The slab of SiC carries a field, by which its levels are put 0.15 eV lower at the interface than in its middle. The values are less sure for that.", "Alone, the slab of SiC has states deep in its gap, as a face that isn't fully reconstructed does. Its bare levels, the dipole and the work may therefore be far from a real surface's, and so may the line-up where the crystals hardly bond.", "PtSe₂ has few states at its Fermi level, which its faces, strain or doping can therefore move, and it's calculated without spin–orbit coupling. On this k-mesh its slab shows a gap of 0.67 eV, within which that level is unsure, and the standard errors allow half of it.", "The joined cell has rearranged, moving an atom of C in SiC by 1.9 Å and an atom of Se in PtSe₂ by 2.3 Å, and another search could end elsewhere.", "Alone, the slab of SiC has rearranged, moving an atom of C by 1.9 Å, much as in the joined cell. Its bare levels are that slab's, and the work is measured against it.", "The calculated cell of PtSe₂ differs in shape from its measured one by over 5%, so the fit and the strains may not be the real crystal's.", "The comparison with measurements ranked the pairs of endings by their works of separation less the learned potential's costs of cutting their faces, and wasn't repeated with this ranking."]}, "run_times": ["structure search with the learned potential PET-MAD and D3 (107 atoms): 274 s on 16 vCPUs (AMD EPYC).", "r²SCAN+rVV10 potentials and edges of a bulk crystal in our DFT code (8 atoms): 9 s on 16 vCPUs (AMD EPYC).", "HSE06 band edges of a bulk crystal in our DFT code (8 atoms): 6 s on 16 vCPUs (AMD EPYC).", "r²SCAN+rVV10 relaxation of a slab in our DFT code, 7 runs (27 to 107 atoms): 87 to 592 s each on 16 vCPUs (AMD EPYC, Intel Xeon).", "r²SCAN+rVV10 single point of a slab in our DFT code, 3 runs (107 atoms): 482 to 511 s each on 60 vCPUs (Intel Xeon).", "r²SCAN+rVV10 single point of a slab in our DFT code, 4 runs (27 to 80 atoms): 242 to 376 s each on 16 vCPUs (Intel Xeon).", "r²SCAN+rVV10 single points of two or three slabs that differ in their far faces, for the ranking, in our DFT code, 2 runs (80 to 112 atoms): 136 to 218 s each on 16 vCPUs (Intel Xeon).", "HSE06 band edges of SiC, at listed points and over the zone, in our DFT code (8 atoms): 7 s on 16 vCPUs (AMD EPYC)."]}